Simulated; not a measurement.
{"formula": "Cs3Sb2Br9", "space_group": "P-3m1", "property": "infrared spectrum", "method": {"name": "r²SCAN+rVV10, from the harmonic vibrations at Γ and the Born charges, with the response to a field in r²SCAN", "program": "dft", "known_error": "In our tests of r²SCAN on 200 measured infrared and Raman lines of 41 crystals, half of the frequencies were within 1.6% and nine in ten within 7%, soft ones worst, but no intensity was compared with a measurement."}, "notes": ["By symmetry, the optical modes are 4A1g + 5Eg, seen in Raman spectra alone; 6A2u + 8Eu, seen in infrared spectra alone; and 2A1u + A2g, seen in neither.", "Only a few kinds of bond are examined in naming a mode's motion, so it may also stretch others.", "The lines are at their harmonic, transverse frequencies. Stability away from Γ wasn't calculated. Intensities are areas, averaged over directions and for a mole of the formula as it's written. A relative one has the largest as 100, and is null where symmetry forbids the line. Brackets give the direction of the field that is absorbed. Only the main shares of the kinetic energy are given.", "The values leave out spin–orbit coupling.", "The remaining notes are on the crystal's structure and ground state.", "The gap of a halide in r²SCAN+rVV10 is typically 25 to 35% too narrow, by our tests.", "With spin–orbit coupling a gap in r²SCAN+rVV10 is usually too narrow, so it needn't be nearer the real one than the gap without."], "values": {"infrared_active_lines": 14, "strongest_line_cm-1": 126, "its_intensity_km_per_mol": 859, "total_intensity_km_per_mol": 2394, "highest_polar_longitudinal_frequency_cm-1": 206, "lines": [{"frequency_cm-1": 26, "symmetry": "Eu (⊥ c)", "relative_intensity": 1, "raman_active": false, "kinetic_energy": "Br 89%"}, {"frequency_cm-1": 28, "symmetry": "A1u", "relative_intensity": null, "raman_active": false, "kinetic_energy": "Br 100%"}, {"frequency_cm-1": 31, "symmetry": "Eg", "relative_intensity": null, "raman_active": true, "kinetic_energy": "Br 75%, Cs 19%"}, {"frequency_cm-1": 34, "symmetry": "A2u (∥ c)", "relative_intensity": 0, "raman_active": false, "kinetic_energy": "Cs 92%"}, {"frequency_cm-1": 39, "symmetry": "A2g", "relative_intensity": null, "raman_active": false, "kinetic_energy": "Br 100%"}, {"frequency_cm-1": 42, "symmetry": "Eg", "relative_intensity": null, "raman_active": true, "kinetic_energy": "Cs 75%, Br 25%"}, {"frequency_cm-1": 42, "symmetry": "Eu (⊥ c)", "relative_intensity": 0, "raman_active": false, "kinetic_energy": "Cs 85%"}, {"frequency_cm-1": 42, "symmetry": "A1g", "relative_intensity": null, "raman_active": true, "kinetic_energy": "Cs 93%"}, {"frequency_cm-1": 46, "symmetry": "Eu (⊥ c)", "relative_intensity": 12, "raman_active": false, "kinetic_energy": "Cs 69%, Br 20%"}, {"frequency_cm-1": 47, "symmetry": "A2u (∥ c)", "relative_intensity": 8, "raman_active": false, "kinetic_energy": "Cs 76%, Br 18%"}, {"frequency_cm-1": 55, "symmetry": "A1u", "relative_intensity": null, "raman_active": false, "kinetic_energy": "Br 100%"}, {"frequency_cm-1": 56, "symmetry": "Eu (⊥ c)", "relative_intensity": 0, "raman_active": false, "kinetic_energy": "Br 98%"}, {"frequency_cm-1": 70, "symmetry": "A1g", "relative_intensity": null, "raman_active": true, "kinetic_energy": "Br 84%"}, {"frequency_cm-1": 73, "symmetry": "Eu (⊥ c)", "relative_intensity": 0, "raman_active": false, "kinetic_energy": "Br 87%"}, {"frequency_cm-1": 75, "symmetry": "Eg", "relative_intensity": null, "raman_active": true, "kinetic_energy": "Br 87%"}, {"frequency_cm-1": 76, "symmetry": "A2u (∥ c)", "relative_intensity": 2, "raman_active": false, "kinetic_energy": "Br 91%"}, {"frequency_cm-1": 77, "symmetry": "Eu (⊥ c)", "relative_intensity": 0, "raman_active": false, "kinetic_energy": "Br 96%"}, {"frequency_cm-1": 82, "symmetry": "A2u (∥ c)", "relative_intensity": 0, "raman_active": false, "kinetic_energy": "Br 91%"}, {"frequency_cm-1": 89, "symmetry": "Eg", "relative_intensity": null, "raman_active": true, "kinetic_energy": "Br 64%, Sb 36%"}, {"frequency_cm-1": 107, "symmetry": "A1g", "relative_intensity": null, "raman_active": true, "kinetic_energy": "Br 55%, Sb 44%"}, {"frequency_cm-1": 126, "symmetry": "Eu (⊥ c)", "relative_intensity": 100, "raman_active": false, "kinetic_energy": "Br 73%, Sb 27%", "motion": "stretches Sb–Br"}, {"frequency_cm-1": 149, "symmetry": "A2u (∥ c)", "relative_intensity": 62, "raman_active": false, "kinetic_energy": "Br 58%, Sb 41%", "motion": "stretches Sb–Br"}, {"frequency_cm-1": 174, "symmetry": "Eu (⊥ c)", "relative_intensity": 74, "raman_active": false, "kinetic_energy": "Br 69%, Sb 31%", "motion": "stretches Sb–Br"}, {"frequency_cm-1": 178, "symmetry": "A2u (∥ c)", "relative_intensity": 18, "raman_active": false, "kinetic_energy": "Br 87%", "motion": "stretches Sb–Br"}, {"frequency_cm-1": 180, "symmetry": "Eg", "relative_intensity": null, "raman_active": true, "kinetic_energy": "Sb 51%, Br 49%", "motion": "stretches Sb–Br"}, {"frequency_cm-1": 210, "symmetry": "A1g", "relative_intensity": null, "raman_active": true, "kinetic_energy": "Br 57%, Sb 42%", "motion": "stretches Sb–Br"}]}, "structure": {"cell": {"a": 7.829, "c": 9.668}, "sites": [["Cs", "1a", 0, 0, 0], ["Cs", "2d", "1/3", "2/3", 0.3305], ["Sb", "2d", "1/3", "2/3", 0.8087], ["Br", "3e", 0.5, 0, 0], ["Br", "6i", 0.1676, 0.8324, 0.6602]], "relaxed_in": "r²SCAN+rVV10", "starting_structure": "a measured one from the Crystallography Open Database"}, "ground_state": {"method": "r²SCAN+rVV10", "program": "dft", "energy_above_hull_meV_per_atom": 0, "magnetic_order": "none"}, "notes_on_the_results": {"notes": ["The Born charges, as means over directions and each element's atoms, are 1.31 for Cs, 4.64 for Sb and −1.47 for Br. A line's dipole needn't follow from the mean Born charges, since their principal values run from 0.88 to 1.53 for Cs and from −3.83 to −0.57 for Br."]}, "run_times": {"this_property": ["r²SCAN+rVV10 finite-difference Γ-point phonons with their ground state (14 atoms, 36 k-points): 34 s on 16 vCPUs (AMD EPYC).", "r²SCAN DFPT permittivity and Born charges with their ground state (14 atoms, 36 k-points, further k-points of its own for the field's response): 20 s on 16 vCPUs (AMD EPYC).", "Together these used 14 vCPU-minutes."]}}